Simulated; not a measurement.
{"formula": "MgZnSnO4", "space_group": "Imma", "property": "Seebeck coefficient against doping and temperature", "of": {"carriers": "holes"}, "method": {"name": "Boltzmann equation at a constant relaxation time, on HSE06's bands with spin–orbit coupling", "program": "The DFT code and BoltzTraP2 26.3.1", "known_error": "In our only tests with gaps over 1 eV in r²SCAN, on three oxides and TiCoSb, whose gaps reach 2.2 eV, it fell short of all 14 measured coefficients, typically by a third. Our tests had bands that were fitted to HSE06's levels at fewer k-points."}, "notes": ["Each mass is that of one parabolic band with as many holes and the same conductivity or Seebeck coefficient.", "The values without an axis are for grains of all orientations side by side.", "While one sign of carrier conducts, the coefficient depends on how the relaxation time changes with energy, and not on its length. The second set of values has scattering in proportion to the density of states, which in doped crystals missed measurements by more, nearly always falling short, and sometimes had the wrong sign.", "Doping only moves the Fermi level in the static crystal's bands, which is crude at 10²¹ per cm³. Phonon drag and polarons are left out, and whether the crystal can be so doped or so heated isn't calculated.", "The remaining notes are on the crystal's structure and ground state.", "The gap in r²SCAN is typically 20 to 30% too narrow, by our tests."], "caution": "Some of these results are doubtful; see the notes after them.", "values": {"net_doping_per_cm3": [1e+18, 1e+19, 1e+20, 1e+21], "seebeck_coefficient_microvolt_per_K": {"300 K": [718, 520, 325, 154], "600 K": [828, 629, 432, 241], "900 K": [884, 685, 487, 292]}, "seebeck_coefficient_with_scattering_by_density_of_states_microvolt_per_K": {"300 K": [651, 453, 256, 77], "600 K": [752, 553, 356, 167], "900 K": [820, 621, 423, 232]}, "seebeck_coefficient_by_axis_microvolt_per_K": {"a": {"300 K": [693, 495, 298, 120], "600 K": [795, 596, 399, 210], "900 K": [857, 659, 461, 268]}, "b": {"300 K": [841, 643, 446, 251], "600 K": [896, 697, 498, 298], "900 K": [928, 729, 531, 332]}, "c": {"300 K": [776, 578, 382, 201], "600 K": [860, 662, 463, 267], "900 K": [898, 700, 502, 304]}}, "conductivity_over_relaxation_time_1e18_per_ohm_m_s": {"300 K": [0.012, 0.12, 1.2, 10], "600 K": [0.0085, 0.085, 0.84, 7.8], "900 K": [0.0066, 0.066, 0.65, 6.3]}, "conductivity_over_relaxation_time_by_axis_1e18_per_ohm_m_s": {"a": {"300 K": [0.028, 0.28, 2.7, 21], "600 K": [0.015, 0.15, 1.5, 13], "900 K": [0.01, 0.1, 0.99, 9.3]}, "b": {"300 K": [0.0027, 0.027, 0.28, 3.7], "600 K": [0.0041, 0.041, 0.41, 4.3], "900 K": [0.0041, 0.041, 0.41, 4.1]}, "c": {"300 K": [0.0065, 0.065, 0.66, 7.1], "600 K": [0.0065, 0.065, 0.65, 6.4], "900 K": [0.0056, 0.056, 0.56, 5.5]}}, "fermi_level_below_the_valence_band_top_eV": {"300 K": [-0.15, -0.09, -0.03, 0.04], "600 K": [-0.38, -0.26, -0.14, -0.01], "900 K": [-0.63, -0.45, -0.27, -0.08]}, "conductivity_mass_in_electron_masses": {"300 K": [2.3, 2.3, 2.3, 2.7], "600 K": [3.3, 3.3, 3.4, 3.6], "900 K": [4.3, 4.3, 4.3, 4.5]}, "seebeck_mass_in_electron_masses": {"300 K": [5.7, 5.7, 5.8, 6.3], "600 K": [6.6, 6.6, 6.7, 6.8], "900 K": [6.8, 6.8, 6.8, 6.9]}, "highest_power_factor_over_relaxation_time_1e10_W_per_m_K2_s": {"300 K": 25, "600 K": 46, "900 K": 54}, "doping_at_that_power_factor_per_cm3": {"300 K": 1e+21, "600 K": 1e+21, "900 K": 1e+21}, "seebeck_coefficient_at_that_power_factor_microvolt_per_K": {"300 K": 154, "600 K": 241, "900 K": 292}, "gap_of_these_bands_eV": 3.94}, "structure": {"cell": {"a": 6.007, "b": 6.22, "c": 8.587}, "sites": [["Mg", "4c", 0.25, 0.25, 0.25], ["Zn", "4e", 0, 0.25, 0.6409], ["Sn", "4a", 0, 0, 0], ["O", "8h", 0, 0.0193, 0.2363], ["O", "8i", 0.2337, 0.25, 0.0043]], "relaxed_in": "r²SCAN", "starting_structure": "a calculated one from the Alexandria database"}, "ground_state": {"method": "r²SCAN", "program": "dft", "energy_above_hull_meV_per_atom": 0, "magnetic_order": "none"}, "notes_on_the_results": {"notes": ["HSE06's levels were calculated at every k-point. A rough fit to them, from r²SCAN's bands, served only to choose the first of those k-points.", "The bands have a gap of 3.94 eV, against a gap of 2.82 eV in r²SCAN with spin–orbit coupling.", "Within 0.3 eV of their top, the valence bands have maxima at Γ (one valley), at a point near k = (0.28, 0, 0) (2 valleys, 0.09 eV lower), at a point near k = (0.11, 0, 0.17) (one valley, 0.11 eV lower), at the zone-boundary point k = (0, 0.5, 0.5) (2 valleys, 0.15 eV lower) and further off at other points. Here k is in the reciprocal axes of the conventional cell. Valleys with a barrier of under 15 meV between them count as one. Where two bands cross, the interpolation can make the crossing look like a valley.", "The sums count the calculated bands' states within 1.2 eV of the band edges, with BoltzTraP2's limit on the Fermi function's argument (fd._FD_XMAX) set to 60. For the second set, our script finds the mean squared velocity at each energy in bins of 0.005 meV, on up to eight randomly shifted k-meshes.", "BoltzTraP2 interpolated the bands from 212 k-points that symmetry leaves distinct, and misses further points near the edges by about 3 meV. As a check, the sums were repeated with those further points in the interpolation, with other random shifts. That changes the given tables of Seebeck coefficients and conductivities by 2% or less, with a coefficient's size taken as at least 86 μV/K and at most 500.", "The highest power factor is sought among the dopings of 10¹⁷ to 10²¹ per cm³ that give the coefficient the carriers' own sign, and leave the Fermi level within 0.5 eV of the gap. At 300, 600 and 900 K it is still rising at one of those limits."]}, "run_times": {"this_property": ["r²SCAN+SOC single point with band energies, 7 runs (14 atoms, 4×4×4 k-mesh): from 6 s (bands at 4 k-points) to 20 s (bands at 75 k-points) on 16 vCPUs (Intel Xeon), summing to 86 s.", "Gaussian-process model of a hybrid's correction to the bands, 4 runs: 2 to 3 s each on 4 vCPUs, summing to 10 s.", "HSE06+SOC single point with band energies, 3 runs (14 atoms, 3×3×3 k-mesh, light settings): from 67 s to 91 s (both of those: bands at 12 k-points) on 16 vCPUs (Intel Xeon), summing to 3.9 min.", "HSE06+SOC single point with band energies, 3 runs (14 atoms, 3×3×3 k-mesh, light settings): from 2.3 min (bands at 6 k-points) to 7.6 min (bands at 125 k-points) on 16 vCPUs (Intel Xeon), summing to 17 min.", "BoltzTraP2, band interpolation and Boltzmann transport, 2 runs (14 atoms, 12 bands): 32 s (212 irreducible k-points) and 41 s (244 irreducible k-points) on 4 vCPUs (AMD EPYC).", "BoltzTraP2, band interpolation and search for valleys (14 atoms, 12 bands, 212 irreducible k-points): 5 s on 4 vCPUs (AMD EPYC).", "Together these used 6.1 vCPU-hours."]}}